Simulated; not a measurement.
{"formula": "Tl2TcCl6", "space_group": "Fm-3m", "property": "magnetic ordering temperature, exchange couplings and magnons", "method": {"name": "r²SCAN+rVV10 fit to collinear orders' energies, with a classical Monte Carlo", "program": "The DFT code and UppASD 6.0.2", "known_error": "On insulators in our tests, it came within a quarter of the measured ordering temperature for 8 of 17, and was mostly too high."}, "notes": ["The couplings are from the energies of collinear orders, with the relaxed crystal held. 8 runs were made, in cells of up to 36 atoms. The k-meshes have 12 to 36 points.", "The Curie–Weiss temperature is much rougher than an ordering temperature, and can have the wrong sign where couplings compete.", "A coupling's neighbours are the number of such pairs that an atom of its first site has, on average.", "With the same couplings, quantum spins S would have mean-field and Curie–Weiss temperatures (S + 1)/S times as large as these classical ones.", "The values leave out spin–orbit coupling.", "The remaining notes are on the crystal's structure and ground state.", "Without a U, the gap in r²SCAN+rVV10 of a compound with moments on an open d shell can be several times too narrow.", "r²SCAN+rVV10 can choose the wrong magnetic order, or give one to a crystal that really has none."], "caution": "Some of these results are doubtful; see the notes after them.", "structure": {"cell": {"a": 9.726}, "sites": [["Tl", "8c", 0.25, 0.25, 0.25], ["Tc", "4a", 0, 0, 0], ["Cl", "24e", 0.2421, 0, 0]], "relaxed_in": "r²SCAN+rVV10", "starting_structure": "a calculated one, made by putting other elements into a structure from the Materials Project or the Crystallography Open Database and relaxing it with the learned potential PET-OMat"}, "values": {"neel_temperature_K": null, "mean_field_temperature_K": 27, "curie_weiss_temperature_K": -82, "model_keeps_the_order": true, "magnon_bandwidth_meV": 9.4, "fastest_magnon_speed_km_per_s": 7.0, "mean_spins_with_what_they_induce_μB": {"Tc": 3.0}, "chief_couplings": [{"pair": "Tc–Tc", "distance_Å": 6.88, "neighbours": 12, "spins": "67% opposed", "J_meV": -1.77}]}, "ground_state": {"method": "r²SCAN+rVV10", "program": "dft", "energy_above_hull_meV_per_atom": 0, "magnetic_order": "antiferromagnetic"}, "notes_on_the_results": {"notes": ["They are fitted to E = −Σ J e·e over pairs of unit vectors, so a positive J favours parallel spins. There is 1 coupling, out to 6.9 Å, which takes in those of longer bonds. The fit misses the energies by 0.10 meV per spin, where those energies span 14 meV per spin.", "All of one atom's couplings add up to: Tc +7.07 meV. In such a sum each counts as positive where it favours this order. In the model, parallel spins lie 14 meV per spin above this order, with the structure held.", "In the model this order is stable against every small turn, so no spiral, canting or other order lies lower.", "In a classical Monte Carlo (UppASD) it orders at 9.1 K, against 27 K in mean field. In two directions or three the order has next to no stiffness against a slow twist, since its couplings are weak there, or cancel. The Monte Carlo's figure then rests on what little holds the order together, and on the shape of the sample that was simulated, so it isn't given as a value. Whether and where the real crystal orders would also depend on quantum fluctuations and on the anisotropy, which is left out.", "The magnons are from linear spin-wave theory without anisotropy. The long waves' speed in the slowest direction couldn't be settled."]}, "run_times": {"this_property": ["r²SCAN+rVV10 single point, 4 runs (18 atoms, spin-polarised): from 7 s (25 k-points) to 40 s (36 k-points) on 4 vCPUs (Intel Xeon), summing to 84 s.", "r²SCAN+rVV10 single point, 4 runs (36 atoms, spin-polarised): from 9 s to 20 s (both of those: 12 k-points) on 16 vCPUs, summing to 54 s.", "UppASD, classical Heisenberg Monte Carlo temperature scan with the model's ground state and spin waves (2 spins and 12 couplings per cell, supercells of some thousands of spins): 19 s on 16 vCPUs (AMD EPYC).", "Together these used 25 vCPU-minutes."]}}